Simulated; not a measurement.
{"formula": "TlNdMo2O8", "space_group": "P4/nnc", "property": "Bader charges", "method": {"name": "r²SCAN, with Bader's analysis of the density", "program": "our DFT code", "known_error": "In our tests on ten compounds of lanthanides with 4f in the core, our DFT code's charge on the lanthanide was 0.03 to 0.08 e higher than VASP's, and no other element's differed by more."}, "notes": ["A Bader charge is not an oxidation state: in a salt it's usually smaller, and in an alloy it also counts how the atoms share the space.", "Our own script averages the atoms' charges, and gives any maximum of the density on a bond between two like atoms of a non-metal or metalloid to those atoms.", "The values leave out spin–orbit coupling.", "The remaining notes are on the crystal's structure and ground state.", "Nd is calculated as trivalent, with its 4f electrons held in the core, so their moment and levels are left out. Its PAW file is pslibrary's, regenerated with an added f projector that was set by agreement with VASP.", "The gap in r²SCAN is usually too narrow, but the 4f levels that are left out, above all Pr's and Tb's, can really lie inside a wide gap, and make the real one narrower still.", "The ground state's values with spin–orbit coupling are our DFT code's without it, plus the changes that VASP finds in r²SCAN, since our DFT code can't add it with our PAW files that hold 4f electrons in the core."], "values": {"mean_charges_e": {"Tl": 0.83, "Nd": 2.35, "Mo": 2.73, "O": -1.08}, "mean_basin_volumes_Å3": {"Tl": 29.4, "Nd": 16.1, "Mo": 10.6, "O": 15.4}}, "structure": {"origin_choice": 2, "cell": {"a": 6.291, "c": 9.58}, "sites": [["Tl", "2a", 0.25, 0.25, 0.25], ["Nd", "2b", 0.25, 0.25, 0.75], ["Mo", "4d", 0.25, 0.75, 0], ["O", "16k", 0.0569, 0.6341, 0.1107]], "relaxed_in": "r²SCAN", "starting_structure": "a calculated one from the Materials Project"}, "ground_state": {"method": "r²SCAN", "program": "our DFT code", "energy_above_hull_meV_per_atom": 0, "magnetic_order_without_4f_moments": "none"}, "run_times": {"this_property": ["Our DFT code, r²SCAN single point with Bader charges (24 atoms, 100 k-points): 31 s on 4 vCPUs (AMD EPYC)."]}}